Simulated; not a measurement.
{"formula": "Sr2TiO4", "space_group": "I4/mmm", "property": "surface energy and band edges", "of": {"face": "(1 0 1)", "termination": "half a plane of O, with Sr at 0.54 Å beneath it as cut"}, "method": {"name": "r²SCAN on a slab, with HSE06 for the band edges that are marked so", "program": "dft", "known_error": "In our tests on ten faces, ionisation energies were on average 0.4 eV off in HSE06 and 0.8 in r²SCAN, and up to 1.1 and 1.7 too low (MgO), and seven faces' affinities 0.3 and 0.4 eV off on average, and up to 0.9 and 1.2; the surface energy is untested."}, "notes": ["The cut leaves half of one plane on each side, and a face that ends in a whole plane can have very different values.", "The cut breaks 31.2 Sr–O (2.67 to 2.75 Å) and 3.9 Ti–O (1.94 Å) bonds per nm², for the two new faces together.", "The slab is bare and stoichiometric. A learned potential (PET-OMat) chose its cut and starting positions, from which r²SCAN relaxed it, with its middle held. A reconstruction may have been missed.", "The remaining notes are on the crystal's structure and ground state.", "The gap in r²SCAN is typically 20 to 30% too narrow, by our tests."], "caution": "The crystal's structure or ground state is in some doubt; see the notes after the results.", "values": {"surface_energy_J_per_m2": 1.16, "ionisation_energy_eV": 4.55, "electron_affinity_eV": 2.12, "ionisation_energy_hse06_eV": 5.23, "electron_affinity_hse06_eV": 1.71, "gap_at_face_eV": 2.43, "tensile_surface_stress_averaged_over_directions_N_per_m": 0.1, "outer_atoms_move_out_from_slab_middle_A": {"O": -0.02}}, "structure": {"cell": {"a": 3.889, "c": 12.586}, "sites": [["Sr", "4e", 0, 0, 0.3547], ["Ti", "2a", 0, 0, 0], ["O", "4c", 0, 0.5, 0], ["O", "4e", 0, 0, 0.1578]], "relaxed_in": "r²SCAN", "starting_structure": "a measured one from the Crystallography Open Database", "slab": {"atoms": 84, "thickness_A": 22.3, "surface_cell": {"a": 6.87, "b": 7.78, "gamma": 73.6}}}, "ground_state": {"method": "r²SCAN", "program": "dft", "energy_above_hull_meV_per_atom": 0, "magnetic_order": "none"}, "notes_on_the_results": {"notes": ["The remaining notes are on the crystal's structure and ground state.", "Learned potentials relaxed some other structures of this formula and put them higher, and DFT didn't calculate them, so one may still be lower."]}, "run_times": {"this_property": ["The learned potential PET-OMat, first guess at the structure, which DFT may not use (7 atoms): 10 s on 4 vCPUs (Intel Xeon).", "The learned potential PET-OMat, screening and relaxations of candidate slabs, 3 runs (at most 128 atoms): from 40 s (1 face) to 6.0 min (13 faces) on 16 vCPUs (AMD EPYC), summing to 7.9 min.", "r²SCAN relaxation in a fixed cell, 2 runs (25 k-points, cell with vacuum): 21 s (14 atoms, 5 steps) and 32 s (21 atoms, 3 steps) on 4 vCPUs (AMD EPYC).", "r²SCAN relaxation in a fixed cell, 4 runs (9 k-points, cell with vacuum): from 73 s (28 atoms, 6 steps) to 6.4 min (84 atoms, 8 steps) on 16 vCPUs, summing to 14 min.", "r²SCAN single point, 8 runs: from 6 s (7 atoms, 144 k-points) to 50 s (28 atoms, 9 k-points, cell with vacuum) on 4 vCPUs, summing to 2.7 min.", "r²SCAN single point, 4 runs (cell with vacuum): from 26 s (56 atoms, 4 k-points) to 59 s (84 atoms, 9 k-points) on 16 vCPUs, summing to 2.5 min.", "r²SCAN single point with band energies, 3 runs (cell with vacuum): from 17 s (21 atoms, 36 k-points, bands at 23 k-points) to 3.4 min (84 atoms, 9 k-points, bands at 20 k-points) on 16 vCPUs, summing to 5.2 min.", "r²SCAN single point with band energies, 2 runs (7 atoms, bands at 1 k-point): 3 s (64 k-points) and 6 s (147 k-points) on 4 vCPUs.", "HSE06 single point with band energies (7 atoms, 147 k-points, bands at 4 k-points): 87 s on 16 vCPUs (Intel Xeon).", "HSE06 single point, 3 runs (cell with vacuum): from 36 s (14 atoms, 16 k-points) to 15 min (56 atoms, 4 k-points) on 16 vCPUs, summing to 19 min.", "Together these used 14 vCPU-hours.", "These runs were for 3 cuts of its faces together."]}}